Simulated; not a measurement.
{"formula": "Mg2ZnN2", "space_group": "C2/m", "property": "Seebeck coefficient against doping and temperature", "of": {"carriers": "holes"}, "method": {"name": "Boltzmann equation at a constant relaxation time, on r²SCAN's bands with spin–orbit coupling", "program": "The DFT code and BoltzTraP2 26.3.1", "known_error": "In our only tests with gaps over 1 eV in r²SCAN, on three oxides and TiCoSb, whose gaps reach 2.2 eV, it fell short of all 14 measured coefficients, typically by a third."}, "notes": ["BoltzTraP2 interpolated the bands from 451 k-points that symmetry leaves distinct, and misses further points near the edges by about 1 meV.", "Each mass is that of one parabolic band with as many holes and the same conductivity or Seebeck coefficient. Those are of the holes alone, and count the undoped crystal's own among them.", "The values without an axis are for grains of all orientations side by side. In so low a symmetry the axes are the conductivity's principal ones, which are found anew at each doping and temperature.", "While one sign of carrier conducts, the coefficient depends on how the relaxation time changes with energy, and not on its length. The second set of values has scattering in proportion to the density of states, which in doped crystals missed measurements by more, nearly always falling short, and sometimes had the wrong sign.", "Doping only moves the Fermi level in the static crystal's bands, which is crude at 10²¹ per cm³. Phonon drag and polarons are left out, and whether the crystal can be so doped or so heated isn't calculated."], "caution": "Some of these results are doubtful; see the notes after them.", "values": {"net_doping_per_cm3": [1e+18, 1e+19, 1e+20, 1e+21], "seebeck_coefficient_microvolt_per_K": {"300 K": [762, 564, 366, 176], "600 K": [816, 618, 419, 220], "900 K": [190, 621, 435, 234]}, "seebeck_coefficient_with_scattering_by_density_of_states_microvolt_per_K": {"300 K": [704, 506, 311, 142], "600 K": [721, 615, 418, 229], "900 K": [-622, -139, 440, 261]}, "seebeck_coefficient_by_axis_microvolt_per_K": {"best conducting": {"300 K": [760, 562, 364, 174], "600 K": [816, 618, 419, 221], "900 K": [308, 626, 436, 235]}, "second": {"300 K": [770, 572, 375, 184], "600 K": [819, 621, 422, 222], "900 K": [191, 622, 436, 234]}, "third": {"300 K": [752, 554, 356, 167], "600 K": [806, 609, 410, 211], "900 K": [-130, 599, 428, 227]}}, "conductivity_over_relaxation_time_1e18_per_ohm_m_s": {"300 K": [0.013, 0.13, 1.3, 12], "600 K": [0.0099, 0.099, 0.99, 9.4], "900 K": [0.015, 0.082, 0.81, 7.7]}, "conductivity_over_relaxation_time_by_axis_1e18_per_ohm_m_s": {"best conducting": {"300 K": [0.023, 0.23, 2.2, 20], "600 K": [0.017, 0.17, 1.7, 16], "900 K": [0.022, 0.14, 1.4, 13]}, "second": {"300 K": [0.012, 0.12, 1.2, 11], "600 K": [0.0095, 0.095, 0.95, 9.0], "900 K": [0.014, 0.079, 0.78, 7.5]}, "third": {"300 K": [0.0053, 0.052, 0.52, 4.6], "600 K": [0.0036, 0.036, 0.36, 3.3], "900 K": [0.008, 0.029, 0.28, 2.7]}}, "undoped_seebeck_coefficient_microvolt_per_K": {"600 K": -685, "900 K": -462}, "undoped_seebeck_coefficient_with_scattering_by_density_of_states_microvolt_per_K": {"600 K": -801, "900 K": -511}, "undoped_seebeck_coefficient_by_axis_microvolt_per_K": {"best conducting": {"600 K": -654, "900 K": -442}, "second": {"600 K": -652, "900 K": -436}, "third": {"600 K": -778, "900 K": -526}}, "undoped_conductivity_over_relaxation_time_1e18_per_ohm_m_s": {"600 K": 0.00057, "900 K": 0.028}, "undoped_conductivity_over_relaxation_time_by_axis_1e18_per_ohm_m_s": {"best conducting": {"600 K": 0.00072, "900 K": 0.036}, "second": {"600 K": 0.00054, "900 K": 0.026}, "third": {"600 K": 0.00043, "900 K": 0.022}}, "undoped_carriers_of_each_sign_per_cm3": {"600 K": 4600000000000000.0, "900 K": 2.5e+17}, "fermi_level_below_the_valence_band_top_eV": {"300 K": [-0.17, -0.11, -0.05, 0.02], "600 K": [-0.39, -0.27, -0.15, -0.02], "900 K": [-0.62, -0.45, -0.27, -0.08]}, "conductivity_mass_in_electron_masses": {"300 K": [2.1, 2.1, 2.1, 2.3], "600 K": [2.8, 2.8, 2.9, 3.0], "900 K": [3.5, 3.5, 3.5, 3.7]}, "seebeck_mass_in_electron_masses": {"300 K": [8.0, 8.0, 8.0, 7.8], "600 K": [6.1, 6.1, 6.0, 5.7], "900 K": [4.6, 4.6, 4.6, 4.3]}, "highest_power_factor_over_relaxation_time_1e10_W_per_m_K2_s": {"300 K": 38, "600 K": 45, "900 K": 42}, "doping_at_that_power_factor_per_cm3": {"300 K": 1e+21, "600 K": 1e+21, "900 K": 1e+21}, "seebeck_coefficient_at_that_power_factor_microvolt_per_K": {"300 K": 176, "600 K": 220, "900 K": 234}, "gap_of_these_bands_eV": 1.06}, "structure": {"cell": {"a": 11.135, "b": 3.872, "c": 7.379, "beta": 123.53}, "sites": [["Mg", "4i", 0.0535, 0, 0.2299], ["Mg", "4i", 0.3368, 0, 0.999], ["Zn", "4i", 0.3595, 0, 0.3826], ["N", "4i", 0.18, 0, 0.0995], ["N", "4i", 0.476, 0, 0.6911]], "relaxed_in": "r²SCAN", "starting_structure": "a calculated one from the Alexandria database"}, "ground_state": {"method": "r²SCAN", "program": "dft", "energy_above_hull_meV_per_atom": 67, "magnetic_order": "none"}, "notes_on_the_results": {"notes": ["The undoped crystal's own electrons and holes change the coefficient by 10 μV/K or more up to 10¹⁹ per cm³ at 900 K, and the second set's often at heavier doping and lower temperature too. Those values hang on the gap, and on giving electrons and holes the same relaxation time. r²SCAN usually makes a gap too narrow. HSE06 gives these bands a gap of 1.71 eV.", "The bands have a gap of 1.06 eV, against a gap of 1.06 eV without spin–orbit coupling.", "Within 0.3 eV of their top, the valence bands have maxima at a point near k = (0.28, 0.35, −0.39) (4 valleys), at a point near k = (1, 0.31, 0) (2 valleys) and at Γ (one valley, 0.01 eV lower). Here k is in the reciprocal axes of the conventional cell. Valleys with a barrier of under 15 meV between them count as one.", "The undoped values hang on the gap, and the coefficient above all on the assumption that electrons and holes have the same relaxation time. At 600 K they hold only for a perfect crystal, since a real one's defects can outnumber so few carriers. At 600 K the coefficient can be tens of μV/K off, since the sums count no state over 18 kT from the Fermi level. At 300 K the gap is too wide for the sums to give them.", "The highest power factor is sought among the dopings of 10¹⁷ to 10²¹ per cm³ that give the coefficient the carriers' own sign, and leave the Fermi level within 0.5 eV of the gap. At 300, 600 and 900 K it is still rising at one of those limits.", "The remaining notes are on the crystal's structure and ground state.", "The crystal lies 67 meV per atom above another structure of this formula, one from our own calculations in space group I4/mmm.", "At its size, the gap in r²SCAN is typically 20 to 40% too narrow, by our tests, and can be under half the real one."]}, "run_times": {"this_property": ["r²SCAN+SOC single point with band energies, 4 runs (10 atoms, 72 k-points): from 8 s (bands at 5 k-points) to 24 s (bands at 301 k-points) on 16 vCPUs (AMD EPYC), summing to 58 s.", "BoltzTraP2, band interpolation and Boltzmann transport (10 atoms, 5 bands, 451 irreducible k-points): 28 s on 4 vCPUs (AMD EPYC).", "BoltzTraP2, band interpolation and search for valleys (10 atoms, 5 bands, 451 irreducible k-points): 22 s on 4 vCPUs (AMD EPYC).", "Together these used 19 vCPU-minutes."]}}